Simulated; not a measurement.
{"formula": "Os2Si3", "space_group": "Pbcn", "property": "point defect", "of": {"defect": "P on Si's site", "site": ["Si", "8d", 0.1324, 0.3965, 0.397]}, "method": {"name": "HSE06 supercell at one k-point, with the atoms held where r²SCAN left them after a search in PBEsol, and corrected for its size", "program": "VASP 6.6.1, with our DFT code for the band gap and the permittivities, and pydefect 0.10.1 for the correction"}, "notes": ["Charges from +1 to −1 were calculated, in a supercell of 80 atoms whose images lie 10.6 Å apart. There, at one mean-value k-point, away from Γ, VASP relaxed twelve defect structures with PBEsol, and then, with r²SCAN, the best at each charge that the defect held. A relaxation stops, often at its first step in the second functional, once it is predicted to gain under 4 meV more in the first or 8 meV in the second, and that gain is counted. One that runs out of steps may have up to 50 meV left. The size correction (after Kumagai and Oba) uses a static permittivity of 43 to 65 by axis. Of three sites it is on the one that is lowest at a charge of +1, by 0.00 and 0.07 eV in PBEsol. Its other charges were started only there, and on another site its levels may differ.", "Only the nearest neighbours are listed, so longer bonds may be left out.", "A shallow level's depth isn't the hybrid's own, since the model takes its mass and permittivity from the study in r²SCAN.", "The remaining notes are on the crystal's structure and ground state.", "In an intermetallic compound, boride, carbide or silicide of a transition metal, the gap in r²SCAN can be too wide as well as too narrow."], "caution": "Some of these results are doubtful; see the notes after them.", "values": {"host_band_gap_eV": 1.42, "stable_charges": [1, 0], "transition_levels": [{"charges": "+1/0", "above_valence_band_eV": 1.42, "below_conduction_band_eV": 0.0, "kind": "shallow donor"}]}, "structure": {"cell": {"a": 11.188, "b": 8.963, "c": 5.591}, "sites": [["Os", "4c", 0, 0.0374, 0.25], ["Os", "4c", 0, 0.577, 0.25], ["Os", "8d", 0.2449, 0.1871, 0.2377], ["Si", "8d", 0.0742, 0.2048, 0.9427], ["Si", "8d", 0.1324, 0.3965, 0.397], ["Si", "8d", 0.1804, 0.0636, 0.5895]], "relaxed_in": "r²SCAN", "starting_structure": "a calculated one from the Materials Project"}, "ground_state": {"method": "r²SCAN", "program": "our DFT code", "energy_above_hull_meV_per_atom": 0, "magnetic_order": "none"}, "notes_on_the_results": {"notes": ["VASP then ran HSE06 on two of the defect's structures and on the perfect cell, with the atoms held. Those are the states that were stable in r²SCAN or might become so, and the hybrid hasn't tested any other charge. The valence-band top is the perfect cell's highest level, moved by r²SCAN's step from its k-point to the true top, and the gap of 1.4 eV is HSE06's by our DFT code. These values leave out spin–orbit coupling, which narrows the ground state's gap by 0.09 eV.", "As the Fermi level rises through the gap, the defect's charge goes from +1 to 0. (+1/0) is shallow: no deeper state of its electron was found, and a hydrogen-like model with a calculated band mass of 0.38 free-electron masses binds it by under 0.01 eV. No negative state was found to be stable in the gap.", "Counting from the valence-band top, the study from r²SCAN's energies, in the same gap, has (+1/0) shallow, under 0.01 eV from the conduction-band bottom by a hydrogen-like model.", "At a charge of +1, it has 4 Os at 2.30 to 2.41 Å and 2 Si at 2.80 to 2.83 Å, where Si had 4 Os at 2.34 to 2.48 Å and 2 Si at 2.73 to 2.79 Å.", "In HSE06 some of the charge is in a band at a charge of 0, so that state is left out.", "This method can miss carriers that trap themselves on low-spin Co in its oxides, so it may miss one on Os here, and a shallow level may in truth be deep. At a charge of −1 the extra electrons spread widely from each of the search's usual starting structures that settled in PBEsol, whose conduction band lies too low. So four distorted starting structures were relaxed again at a k-point where that band lies 0.27 eV higher. The lowest structure that kept those electrons localised gave no such state back at the usual k-point, with its atoms held. A DX centre isn't ruled out.", "These further numbers aren't settled. A state at a charge of 0 isn't counted, since some of the charge is in a band. If it is counted, then by HSE06's own states, at +1 and 0, (+1/0) lies 0.37 eV inside the conduction band. The energy of so spread an electron depends on the cell. At its one k-point, the perfect crystal's lowest empty level lies 0.57 eV above the conduction-band bottom, and the electron gains up to 0.12 eV by exchange with itself.", "The remaining notes are on the crystal's structure and ground state.", "Learned potentials relaxed some other structures of this formula and put them higher, and DFT didn't calculate them, so one may still be lower."], "on_the_method": {"known_error": "Twenty donors' levels were 0.13 eV from measured ones on average, but the eight deeper than 0.1 eV were 0.3 off and the worst 1.2."}}, "run_times": {"this_property": ["Our DFT code, r²SCAN single point (40 atoms, 16 k-points): 29 s on 4 vCPUs (Intel Xeon).", "Our DFT code, HSE06 single point with band energies (40 atoms, 45 k-points, bands at 2 k-points): 3.7 min on 32 vCPUs (AMD EPYC).", "Our DFT code, r²SCAN single point with band energies (40 atoms, 32 k-points, bands at 4 k-points): 13 s on 16 vCPUs (Intel Xeon).", "Our DFT code, r²SCAN DFPT Γ-point phonons, permittivity and Born charges with their ground state (40 atoms, 54 k-points, 200-point k-mesh for the density and further k-points of its own for the field's response): 5.1 min on 16 vCPUs (AMD EPYC).", "pydefect, finite-size charge corrections, 14 runs: 2 to 3 s each on 4 vCPUs, summing to 31 s.", "Its runs, timed or not, include those on the perfect crystal, and the semilocal search for the defect's structures."]}}